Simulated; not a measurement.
{"formula": "Sr8N4S", "space_group": "F-43m", "property": "electric field gradients and quadrupole couplings", "method": {"name": "r²SCAN+rVV10", "program": "dft", "known_error": "In our tests on 74 crystals, 83 quadrupole couplings of various elements lay typically 10% from the measured ones, and within 25% four times in five, though small ones can be far off."}, "notes": ["The gradients are for atoms at rest. Vzz is the tensor's principal value of largest size. A coupling is the size of eQVzz/h, for the isotope's tabulated quadrupole moment Q (Stone, IAEA, INDC(NDS)-0833, 2021). A site's number counts its element's sites in the structure's order."], "caution": "The crystal's structure or ground state is in some doubt; see the notes after the results.", "values": {"sites": {"Sr1": {"Vzz_1e21_V_per_m2": -0.85, "asymmetry": 0.0, "isotope": "87Sr", "quadrupole_coupling_size_MHz": 6.28, "highest_NQR_line_MHz": 1.05}, "Sr2": {"Vzz_1e21_V_per_m2": 0.151, "asymmetry": 0.0, "isotope": "87Sr", "quadrupole_coupling_size_MHz": 1.11, "highest_NQR_line_MHz": 0.186}, "N": {"Vzz_1e21_V_per_m2": -0.77, "asymmetry": 0.0, "Vzz_axis": "along ⟨111⟩", "isotope": "14N", "quadrupole_coupling_size_MHz": 0.379, "highest_NQR_line_MHz": 0.284}, "S": {"Vzz_1e21_V_per_m2": 0.0}}}, "structure": {"cell": {"a": 11.255}, "sites": [["Sr", "16e", 0.1434, 0.1434, 0.1434], ["Sr", "16e", 0.6088, 0.6088, 0.6088], ["N", "16e", 0.3766, 0.3766, 0.3766], ["S", "4a", 0, 0, 0]], "relaxed_in": "r²SCAN+rVV10", "starting_structure": "a calculated one from the Alexandria database"}, "ground_state": {"method": "r²SCAN+rVV10", "program": "dft", "energy_above_hull_meV_per_atom": 70, "magnetic_order": "none"}, "notes_on_the_results": {"notes": ["Among the atoms of N, Vzz lies along 4 different directions.", "By Löwdin's projections, N's p orbital along the axis of Vzz holds 1.41 electrons, and the two across it 1.41 each on average. These counts move charge from anions to cations, so they compare only between sites with like neighbours, and to about 0.03 electron. In our tests an imbalance of under 0.2 electron followed the gradient poorly.", "The remaining notes are on the crystal's structure and ground state.", "At its size, the gap in r²SCAN+rVV10 is typically 20 to 40% too narrow, by our tests, and can be under half the real one."]}, "run_times": {"this_property": ["r²SCAN+rVV10 single point with electric field gradients (13 atoms, 5×5×5 k-mesh): 15 s on 4 vCPUs (AMD EPYC).", "r²SCAN+rVV10 single point (13 atoms, 5×5×5 k-mesh): 18 s on 4 vCPUs (AMD EPYC).", "Together these used 2.2 vCPU-minutes."]}}